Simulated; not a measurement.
{"formula": "La3Cu4P4O2", "space_group": "I4/mmm", "property": "orbital make-up of the electronic states", "method": {"name": "r²SCAN, with Löwdin's projections of the states", "program": "our DFT code", "known_error": "In our tests on 61 crystals, our DFT code and VASP agreed within 0.05 eV on a centre and 1 point on a share nine times in ten, but another choice of orbitals often changes a share by 10 to 60% of itself, and typically moves a centre by 0.1 eV, or by 0.3 for an early metal's d and 0.7 for a metal's p."}, "notes": ["Our DFT code projects the states on free atoms' orbitals, made orthogonal by Löwdin's method, and our own script averages over energy, so counts and shares are approximate.", "A shell's centre is the mean energy of the middle 80% of its filled states, over all its element's atoms, and its marks are the means around their 10% and 90% points. Its count includes its share of the bonds, so a formally empty shell has one too.", "What a shell has below the lowest energy that is counted, as in the 2s bands of N, O and F, is left out, so its count can be short.", "Energies are from the Fermi level, and states are counted down to −12 eV. A shell may have gaps between its marks, so its centre is a mean and needn't be a level. Weight in a distant band can pull a mark far out, and the centre too.", "Densities of states are of both spins, and are converged to about 5%, except beside narrow peaks and in dips. Those at the Fermi level are averaged over about 0.1 eV, so beside a steep edge they take in its tail.", "The rest of the states lies in shells that aren't named, such as most elements' outer s, or in no orbital, as between the atoms. Most metals' empty p shells aren't projected on, so their neighbours' counts and shares take in part of that weight.", "The d shell of La is wide enough to take in part of the neighbours' states, so its weight in the filled states and at the Fermi level can be too high.", "The f shell of La is empty in the free atom, so its count is mixed in from other states, and its weight in the filled states and at the Fermi level depends much on the projection."], "values": {"filled_shells": {"La 5d": {"electrons_per_atom": 1.7, "centre_eV": -3.43, "lower_mark_eV": -7.2, "upper_mark_eV": -1.0}, "La 4f": {"electrons_per_atom": 0.2, "centre_eV": -2.4, "lower_mark_eV": -4.5, "upper_mark_eV": -0.3}, "Cu 3d": {"electrons_per_atom": 9.7, "centre_eV": -3.22, "lower_mark_eV": -4.5, "upper_mark_eV": -1.8}, "P 3p": {"electrons_per_atom": 3.9, "centre_eV": -3.53, "lower_mark_eV": -6.1, "upper_mark_eV": -0.7}, "O 2p": {"electrons_per_atom": 4.7, "centre_eV": -3.36, "lower_mark_eV": -4.2, "upper_mark_eV": -2.4}}, "states_at_the_fermi_level_per_eV_per_atom": 0.27, "mean_states_per_eV_per_atom_in_ranges_from_the_fermi_level": {"−1.5 to 0 eV": 0.44, "−0.3 to 0 eV": 0.4, "0 to 0.3 eV": 0.15, "0 to 1.5 eV": 0.12}, "shares_at_the_fermi_level_percent": {"P 3p": 50, "Cu 3d": 22, "La 5d": 11, "La 4f": 6, "O 2p": 2, "the rest": 8}, "states_at_the_fermi_level_per_eV_per_atom_of_its_element": {"La 5d": 0.13, "La 4f": 0.074, "Cu 3d": 0.19, "P 3p": 0.44, "O 2p": 0.035}}, "structure": {"cell": {"a": 4.041, "c": 26.895}, "sites": [["La", "2a", 0, 0, 0], ["La", "4e", 0, 0, 0.296], ["Cu", "8g", 0, 0.5, 0.0934], ["P", "4e", 0, 0, 0.1369], ["P", "4e", 0, 0, 0.4581], ["O", "4d", 0, 0.5, 0.25]], "relaxed_in": "r²SCAN", "starting_structure": "a calculated one from the Materials Project"}, "ground_state": {"method": "r²SCAN", "program": "our DFT code", "energy_above_hull_meV_per_atom": 0, "magnetic_order": "none"}, "notes_on_the_results": {"notes": ["Within 1.5 eV of the Fermi level the density of states, per eV and atom and averaged over about 0.1 eV, is highest (0.77) at −1.45 eV. Within 1.5 eV of the Fermi level it is lowest (0.079) at +1.10 eV."]}, "run_times": {"this_property": ["Our DFT code, r²SCAN single point with density of states (13 atoms, 9×9×9 k-mesh, 17×17×17 k-mesh for the density of states): 47 s on 16 vCPUs (AMD EPYC)."]}}